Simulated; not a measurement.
{"material": "Zr₃Ga₂ on AlSb(001)", "family": "metallic compounds on III–V and II–VI semiconductors", "design": {"semiconductor": "AlSb", "face": "(001)", "contact": "Zr3Ga2"}, "name": "Zr₃Ga₂ on AlSb(001)", "semiconductor": "AlSb", "semiconductor_face": "(001)", "contact": "Zr3Ga2", "contact_structure": "relaxed from COD 1522710", "contact_space_group": "P4/mbm", "spin": "none, so any magnetic order is left out", "terminating_element": null, "segregated_element": null, "method": "Periodic cells of alternating semiconductor and contact, each with two interfaces and its own orientation of the contact, which takes the strain. The learned potential PET-MAD chose each cell's endings and arrangement. Our DFT code then relaxed all but the semiconductor's middle in r²SCAN (PAW, 480 eV). A barrier joins r²SCAN's Fermi level to the bulk's HSE06 band edges through the electrostatic potential in that middle, with spin–orbit coupling in the valence edge. It and the interface energy are means of the cell's two interfaces. The interface energy is against the bulk semiconductor and the strained contact, whose strain energy is the learned potential's, at the chemical potentials given, which are in the middle of any range that is left free, and against the pure element for any added atoms. That with no reservoir has each cell at the potentials that favour it least, of those that the two crystals allow. A relaxation has settled once its forces are under 0.12 eV/Å and the next step promises under 0.03 eV, or once they are under 0.35 eV/Å and two steps have gained under 0.03 eV.", "check_against_measurements": {"summary": "This method failed its comparison with measurements on such contacts. Against 47 published barriers of cleanly laid contacts on III–V crystals, nearly all pure metals and two on an antimony-covered face, it was 0.30 eV off (root mean square), and 0.19 eV too low on average. The difference between two contacts on one crystal was 0.22 eV off, which is worse than the 0.17 eV of predicting none, though the difference between two semiconductors under one metal did beat that. These compounds, the ordered alloys and interface energies are unchecked. So these values are this method's, and aren't known to be a real contact's.", "properties": {}}, "notes": ["with one cell, the barrier is that of the arrangement found, and another search could give a different one", "every interface is clean and at 0 K; the search lets the outer 3 to 4 Å of each crystal mix, which for a reactive metal can take up most or all of the contact, as that may be only 11 Å thick", "the search is short and can miss the lowest arrangement, and the barriers have no image lowering or band bending", "the k-mesh is shifted to leave out the zone's centre, so states at a band's very edge aren't sampled; a negative barrier means that the Fermi level lies in the band, and its size is rough", "VASP supplied the band edges' small steps from the k-mesh to the true extrema, and the spin–orbit shift"], "electron_barrier_eV": 0.74, "hole_barrier_eV": 0.83, "hse06_band_gap_eV": 1.57, "interface_energy_J_per_m2": 0.33, "interface_energy_with_no_reservoir_J_per_m2": 0.66, "values_are": "means over the cells", "cells_without_a_result": 0, "barrier_standard_error_eV": 0.22, "barrier_standard_error_is": "from the difference between a cell's two interfaces", "chemical_potentials_against_the_elements_eV": {"Al": -0.27, "Sb": -0.27, "Zr": -0.52, "Ga": -0.78}, "cells": [{"contact_face": "(001)", "contact_strains_percent": [-5.7, -5.7], "area_angstrom2": 95.5, "formula": "Al34Ga25Sb36Zr44", "electron_barrier_eV": 0.74, "hole_barrier_eV": 0.83, "interface_energy_J_per_m2": 0.33, "rough_electron_barriers_at_the_semiconductors_upper_and_lower_faces_from_the_field_in_its_middle_eV": [0.96, 0.53], "depth_of_the_deepest_atom_whose_bonding_differs_from_the_bulks_angstrom": 4.6, "k_mesh": [4, 4, 1], "largest_force_eV_per_angstrom": 0.109, "relaxation_settled": true, "thickest_mixed_layer_angstrom": 0.0, "contact_atoms": 69, "contact_atoms_over_3.6_angstrom_from_the_semiconductors": 47, "structure_from_the_learned_potential": {"lattice_angstrom": [[4.37, 8.74, 0.0], [-8.74, 4.37, 0.0], [6.334, 2.245, 34.623]], "species": ["Zr", "Ga", "Ga", "Ga", "Ga", "Zr", "Ga", "Ga", "Ga", "Ga", "Zr", "Zr", "Zr", "Zr", "Zr", "Zr", "Zr", "Zr", "Zr", "Zr", "Al", "Al", "Sb", "Sb", "Sb", "Sb", "Sb", "Sb", "Al", "Al", "Al", "Al", "Al", "Sb", "Sb", "Sb", "Sb", "Sb", "Al", "Al", "Al", "Al", "Al", "Sb", "Sb", "Sb", "Sb", "Sb", "Al", "Al", "Al", "Al", "Al", "Sb", "Sb", "Sb", "Sb", "Sb", "Al", "Al", "Al", "Al", "Al", "Sb", "Sb", "Sb", "Sb", "Sb", "Al", "Al", "Al", "Al", "Al", "Sb", "Sb", "Sb", "Sb", "Sb", "Al", "Al", "Al", "Al", "Al", "Sb", "Sb", "Al", "Sb", "Sb", "Sb", "Al", "Ga", "Zr", "Zr", "Zr", "Zr", "Zr", "Zr", "Zr", "Zr", "Zr", "Ga", "Zr", "Ga", "Ga", "Ga", "Ga", "Ga", "Ga", "Ga", "Zr", "Zr", "Zr", "Zr", "Zr", "Zr", "Zr", "Zr", "Zr", "Zr", "Ga", "Ga", "Ga", "Ga", "Ga", "Ga", "Ga", "Ga", "Zr", "Zr", "Zr", "Zr", "Zr", "Zr", "Zr", "Zr", "Zr", "Zr", "Zr", "Zr"], "cartesian_positions_angstrom": [[-6.394, 4.392, -14.566], [-0.394, 10.953, -14.3], [2.396, 8.208, -14.251], [-2.034, 4.898, -14.236], [-1.494, 8.732, -14.221], [-2.004, 2.193, -14.244], [0.743, 2.199, -14.224], [1.844, 4.399, -14.173], [-4.158, 11.49, -14.21], [-4.237, 6.015, -14.204], [-4.197, 8.752, -14.141], [0.179, 6.556, -14.18], [0.583, 9.136, -12.42], [-2.351, 10.734, -12.31], [-2.352, 6.833, -12.3], [-4.049, 3.94, -12.316], [-0.219, 4.026, -12.308], [2.738, 6.267, -12.255], [-0.03, 0.449, -12.276], [-6.015, 6.808, -12.243], [0.184, 6.613, -11.227], [-2.039, 2.211, -11.248], [-4.118, 8.755, -11.032], [-6.438, 4.383, -10.429], [-1.32, 8.783, -10.256], [1.674, 4.4, -10.054], [-2.289, 4.729, -10.049], [2.413, 8.435, -10.049], [-8.462, 4.361, -8.609], [-4.51, 4.386, -8.581], [-4.833, 8.748, -8.481], [-0.298, 4.34, -8.338], [0.352, 8.735, -8.279], [-4.344, 2.263, -6.958], [-4.402, 6.56, -7.012], [-4.355, 10.938, -7.018], [-0.007, 2.102, -6.969], [0.001, 6.531, -6.881], [2.185, 6.555, -5.408], [-2.185, 2.185, -5.408], [-2.185, 6.555, -5.408], [-2.185, 10.925, -5.408], [-6.555, 6.555, -5.408], [2.185, 8.74, -3.863], [-2.185, 4.37, -3.863], [-2.185, 8.74, -3.863], [-6.555, 4.37, -3.863], [2.185, 4.37, -3.863], [-4.37, 8.74, -2.318], [0.0, 0.0, -2.318], [0.0, 4.37, -2.318], [0.0, 8.74, -2.318], [-4.37, 4.37, -2.318], [-4.37, 10.925, -0.772], [0.0, 2.185, -0.772], [0.0, 6.555, -0.772], [-4.37, 2.185, -0.772], [-4.37, 6.555, -0.772], [-2.185, 6.555, 0.772], [-2.185, 10.925, 0.772], [-6.555, 6.555, 0.772], [2.185, 6.555, 0.772], [-2.185, 2.185, 0.772], [-2.185, 8.74, 2.318], [-6.555, 4.37, 2.318], [2.185, 4.37, 2.318], [2.185, 8.74, 2.318], [-2.185, 4.37, 2.318], [0.0, 4.37, 3.863], [0.0, 8.74, 3.863], [-4.37, 4.37, 3.863], [-4.37, 8.74, 3.863], [-4.37, 13.11, 3.863], [0.0, 6.555, 5.408], [-4.37, 2.185, 5.408], [-4.37, 6.555, 5.408], [-4.37, 10.925, 5.408], [0.0, 2.185, 5.408], [-6.541, 6.419, 6.952], [2.186, 6.316, 6.865], [-2.181, 2.23, 6.938], [-2.177, 6.904, 6.897], [-2.173, 10.959, 7.023], [1.27, 4.233, 8.246], [-2.529, 4.638, 8.296], [-1.582, 8.874, 8.445], [2.063, 8.53, 8.331], [-6.641, 4.432, 8.786], [-4.305, 8.799, 9.198], [-0.064, 6.712, 9.308], [-2.24, 2.278, 9.658], [-6.175, 6.931, 10.384], [2.511, 6.245, 10.355], [-2.583, 10.725, 10.392], [-2.573, 6.904, 10.41], [-0.427, 4.133, 10.515], [-0.319, 0.497, 10.478], [-4.223, 3.986, 10.532], [0.288, 9.197, 10.614], [-0.043, 6.621, 12.338], [-4.389, 11.517, 12.332], [-4.415, 8.808, 12.379], [-4.45, 6.092, 12.369], [1.642, 4.47, 12.367], [0.523, 2.277, 12.38], [2.165, 8.252, 12.403], [-1.734, 8.776, 12.422], [-2.255, 4.976, 12.434], [-0.635, 10.994, 12.484], [-2.234, 2.25, 12.494], [-6.627, 4.451, 12.536], [0.372, 9.064, 14.376], [-6.152, 6.986, 14.391], [-0.448, 4.172, 14.371], [-2.706, 10.638, 14.4], [2.472, 6.178, 14.396], [-4.12, 4.036, 14.388], [-2.566, 7.063, 14.408], [-0.343, 0.481, 14.363], [-1.682, 8.821, 16.411], [0.5, 2.251, 16.375], [2.154, 8.262, 16.388], [-4.423, 6.072, 16.404], [1.581, 4.434, 16.415], [-0.605, 10.998, 16.375], [-2.236, 4.988, 16.39], [-4.406, 11.545, 16.404], [-2.241, 2.252, 16.302], [-4.425, 8.806, 16.422], [-0.047, 6.63, 16.513], [-6.607, 4.442, 16.415], [0.441, 9.246, 18.393], [-6.165, 6.937, 18.427], [-0.54, 4.01, 18.383], [-2.66, 10.677, 18.438], [2.532, 6.19, 18.384], [-4.069, 3.972, 18.425], [-2.62, 7.076, 18.391], [-0.395, 0.523, 18.427]]}, "structure_relaxed_in_r2scan": {"lattice_angstrom": [[4.37, 8.74, 0.0], [-8.74, 4.37, 0.0], [6.335, 2.243, 34.57]], "species": ["Zr", "Ga", "Ga", "Ga", "Ga", "Zr", "Ga", "Ga", "Ga", "Ga", "Zr", "Zr", "Zr", "Zr", "Zr", "Zr", "Zr", "Zr", "Zr", "Zr", "Al", "Al", "Sb", "Sb", "Sb", "Sb", "Sb", "Sb", "Al", "Al", "Al", "Al", "Al", "Sb", "Sb", "Sb", "Sb", "Sb", "Al", "Al", "Al", "Al", "Al", "Sb", "Sb", "Sb", "Sb", "Sb", "Al", "Al", "Al", "Al", "Al", "Sb", "Sb", "Sb", "Sb", "Sb", "Al", "Al", "Al", "Al", "Al", "Sb", "Sb", "Sb", "Sb", "Sb", "Al", "Al", "Al", "Al", "Al", "Sb", "Sb", "Sb", "Sb", "Sb", "Al", "Al", "Al", "Al", "Al", "Sb", "Sb", "Al", "Sb", "Sb", "Sb", "Al", "Ga", "Zr", "Zr", "Zr", "Zr", "Zr", "Zr", "Zr", "Zr", "Zr", "Ga", "Zr", "Ga", "Ga", "Ga", "Ga", "Ga", "Ga", "Ga", "Zr", "Zr", "Zr", "Zr", "Zr", "Zr", "Zr", "Zr", "Zr", "Zr", "Ga", "Ga", "Ga", "Ga", "Ga", "Ga", "Ga", "Ga", "Zr", "Zr", "Zr", "Zr", "Zr", "Zr", "Zr", "Zr", "Zr", "Zr", "Zr", "Zr"], "cartesian_positions_angstrom": [[-6.393, 4.401, -14.578], [-0.407, 10.942, -14.301], [2.395, 8.187, -14.239], [-2.05, 4.906, -14.219], [-1.484, 8.734, -14.194], [-2.019, 2.186, -14.285], [0.728, 2.207, -14.229], [1.834, 4.389, -14.157], [-4.166, 11.488, -14.197], [-4.234, 6.026, -14.194], [-4.194, 8.756, -14.127], [0.173, 6.55, -14.164], [0.606, 9.14, -12.42], [-2.341, 10.747, -12.287], [-2.351, 6.863, -12.277], [-4.039, 3.95, -12.334], [-0.241, 4.018, -12.319], [2.724, 6.249, -12.236], [-0.055, 0.444, -12.294], [-6.045, 6.786, -12.234], [0.178, 6.616, -11.21], [-2.041, 2.214, -11.25], [-4.139, 8.75, -11.08], [-6.452, 4.376, -10.429], [-1.286, 8.827, -10.243], [1.661, 4.342, -10.049], [-2.316, 4.763, -10.067], [2.424, 8.412, -10.052], [-8.458, 4.369, -8.61], [-4.52, 4.389, -8.584], [-4.812, 8.76, -8.518], [-0.327, 4.34, -8.371], [0.388, 8.744, -8.288], [-4.341, 2.259, -6.95], [-4.404, 6.569, -7.01], [-4.35, 10.938, -7.018], [-0.015, 2.116, -6.965], [0.002, 6.529, -6.891], [2.185, 6.555, -5.408], [-2.185, 2.185, -5.408], [-2.185, 6.555, -5.408], [-2.185, 10.925, -5.408], [-6.555, 6.555, -5.408], [2.185, 8.74, -3.863], [-2.185, 4.37, -3.863], [-2.185, 8.74, -3.863], [-6.555, 4.37, -3.863], [2.185, 4.37, -3.863], [-4.37, 8.74, -2.318], [0.0, 0.0, -2.318], [0.0, 4.37, -2.318], [0.0, 8.74, -2.318], [-4.37, 4.37, -2.318], [-4.37, 10.925, -0.772], [0.0, 2.185, -0.772], [0.0, 6.555, -0.772], [-4.37, 2.185, -0.772], [-4.37, 6.555, -0.772], [-2.185, 6.555, 0.772], [-2.185, 10.925, 0.772], [-6.555, 6.555, 0.772], [2.185, 6.555, 0.772], [-2.185, 2.185, 0.772], [-2.185, 8.74, 2.318], [-6.555, 4.37, 2.318], [2.185, 4.37, 2.318], [2.185, 8.74, 2.318], [-2.185, 4.37, 2.318], [0.0, 4.37, 3.863], [0.0, 8.74, 3.863], [-4.37, 4.37, 3.863], [-4.37, 8.74, 3.863], [-4.37, 13.11, 3.863], [0.0, 6.555, 5.408], [-4.37, 2.185, 5.408], [-4.37, 6.555, 5.408], [-4.37, 10.925, 5.408], [0.0, 2.185, 5.408], [-6.539, 6.402, 6.962], [2.192, 6.279, 6.873], [-2.186, 2.261, 6.981], [-2.196, 7.012, 6.869], [-2.177, 10.899, 7.029], [1.295, 4.197, 8.265], [-2.421, 4.751, 8.324], [-1.532, 8.892, 8.468], [2.033, 8.478, 8.336], [-6.62, 4.414, 8.825], [-4.319, 8.812, 9.202], [-0.067, 6.694, 9.388], [-2.229, 2.258, 9.634], [-6.188, 6.929, 10.433], [2.491, 6.2, 10.385], [-2.586, 10.723, 10.438], [-2.582, 6.962, 10.432], [-0.443, 4.108, 10.537], [-0.325, 0.499, 10.519], [-4.18, 3.979, 10.556], [0.323, 9.184, 10.629], [-0.047, 6.61, 12.386], [-4.409, 11.52, 12.349], [-4.437, 8.803, 12.397], [-4.424, 6.09, 12.383], [1.618, 4.44, 12.383], [0.508, 2.27, 12.416], [2.158, 8.231, 12.421], [-1.739, 8.792, 12.417], [-2.258, 4.972, 12.441], [-0.63, 10.981, 12.493], [-2.243, 2.233, 12.5], [-6.606, 4.442, 12.549], [0.375, 9.077, 14.4], [-6.137, 6.97, 14.415], [-0.463, 4.163, 14.411], [-2.729, 10.643, 14.413], [2.471, 6.151, 14.441], [-4.105, 4.012, 14.407], [-2.564, 7.076, 14.432], [-0.357, 0.504, 14.386], [-1.677, 8.827, 16.386], [0.501, 2.244, 16.368], [2.146, 8.25, 16.365], [-4.419, 6.056, 16.397], [1.581, 4.415, 16.402], [-0.602, 10.994, 16.36], [-2.243, 4.992, 16.375], [-4.422, 11.554, 16.397], [-2.234, 2.249, 16.303], [-4.415, 8.801, 16.451], [-0.051, 6.626, 16.476], [-6.606, 4.433, 16.337], [0.444, 9.234, 18.339], [-6.188, 6.88, 18.375], [-0.549, 4.025, 18.332], [-2.653, 10.717, 18.377], [2.493, 6.177, 18.345], [-4.066, 3.948, 18.367], [-2.586, 7.08, 18.348], [-0.405, 0.532, 18.374]]}}], "notes_on_the_results": {"notes": ["the search could add or remove atoms at the chemical potentials given, as if from a reservoir, and the interface energy includes what that gained; had the two crystals been their only source, with pure elements left over, the same cells would give 0.66 J/m², or less if those elements reacted in turn"]}, "run_times": ["structure search with the learned potential PET-MAD, 2 runs (139 to 175 atoms): 710 to 1,210 s each on 16 vCPUs (AMD EPYC).", "r²SCAN relaxation in our DFT code (139 atoms): 111 s on 16 vCPUs (AMD EPYC).", "r²SCAN single point in our DFT code (139 atoms): 341 s on 60 vCPUs (AMD EPYC)."]}